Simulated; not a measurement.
{"formula": "Ac6CmO12", "space_group": "R-3", "property": "effective masses", "method": {"name": "r²SCAN without spin–orbit coupling or phonons, as the bare bands' conductivity masses, averaged over each edge's carriers at 300 K", "program": "The DFT code and BoltzTraP2 26.3.1"}, "notes": ["A carrier's mass is the harmonic mean over directions.", "The distance to the next band is the least at one k-point, among the states within 0.1 eV of the edge.", "A density-of-states mass is that of one band with both spins which would hold as many carriers.", "The moments are held in their order, which a real crystal may have lost at 300 K. Another order, even of nearly the same energy, can halve or double a heavy mass.", "In reality an actinide's 5f bands are much changed by spin–orbit coupling and by correlation, which are left out, so the figures for any edge that is made of them are only a rough guide.", "Coordinates of k are in the reciprocal axes of the conventional cell.", "The remaining notes are on the crystal's structure and ground state.", "Nearly all the compounds of Cm from which the hull is built are copies of like elements' compounds, so a missing competing phase is likelier than usual.", "A partly filled 5f shell has several states in r²SCAN, and a calculation can end in one that is up to 0.1 eV per atom above the lowest, with another gap and another ranking of the magnetic orders.", "The ground state's moments on curium are the spins alone, without the orbital moments that spin–orbit coupling brings. The real moments on curium, and their order, may be quite different, or they may vanish.", "r²SCAN puts the filled 5f levels of curium too high and the empty ones too low, so the real gap may be much wider than r²SCAN's, as it was by 1.5 to 2 eV in our tests of three dioxides.", "r²SCAN can choose the wrong magnetic order, or give one to a crystal that really has none."], "caution": "Some of these results are doubtful; see the notes after them.", "structure": {"cell": {"a": 10.797, "c": 10.31}, "sites": [["Ac", "18f", 0.0463, 0.2537, 0.6488], ["Cm", "3a", 0, 0, 0], ["O", "18f", 0.038, 0.2277, 0.4051], ["O", "18f", 0.0429, 0.1862, 0.8951]], "relaxed_in": "r²SCAN", "starting_structure": "a guess, made by putting other elements into another crystal's structure, with its cell estimated from like compounds, by learned potentials and a fit to DFT's volumes"}, "values": {"electron_mass_mₑ": 3.9, "electron_masses_by_direction_mₑ": {"in the ab plane": 3.5, "along c": 4.8}, "electron_density_of_states_mass_mₑ": 4.5, "effective_density_of_conduction_states_at_300_K_per_cm3": 2.4e+20, "conduction_bottom_at": "zone-boundary point k = (0.5, 0.5, 0)", "distance_to_the_next_conduction_band_of_its_spin_eV": 0.0, "distance_to_the_conduction_bottom_of_the_other_spin_eV": 1.74, "hole_mass_mₑ": 7.2, "hole_masses_by_direction_mₑ": {"in the ab plane": 5.7, "along c": 14}, "hole_density_of_states_mass_mₑ": 13, "effective_density_of_valence_states_at_300_K_per_cm3": 1.2e+21, "valence_top_at": "near k = (0.36, 0.24, 0.14)", "distance_to_the_next_valence_band_of_its_spin_eV": 0.0, "distance_to_the_valence_top_of_the_other_spin_eV": 0.03}, "ground_state": {"method": "r²SCAN", "program": "dft", "energy_above_hull_meV_per_atom": 8, "magnetic_order": "ferromagnetic", "kind_of_order_is_decided_in_this_method": false}, "notes_on_the_results": {"notes": ["The gap of these bands, 0.78 eV, is well under HSE06's, 1.60, so their edges may be other states than the real ones, or have other shapes.", "The remaining notes are on the crystal's structure and ground state.", "The magnetic order is undecided, since the lowest states are too close to rank with confidence. The spins lie 7.1 Å or more apart and hardly couple, so they would be paramagnetic at all but the lowest temperatures.", "The gap depends on the order: in r²SCAN and on the same k-points, another state, with opposed spins and no net moment, has a gap that is 0.05 eV wider."], "on_the_method": {"known_error": "We have no test on magnets or on bands as narrow as its electrons' and holes', whose masses depend strongly on the functional, and whose real carriers often hop as small polarons."}}, "run_times": {"this_property": ["r²SCAN single point with band energies, 6 runs (19 atoms, 128 k-points, spin-polarised): from 18 s (bands at 1 k-point) to 4.4 min (bands at 264 k-points) on 16 vCPUs, summing to 12 min.", "BoltzTraP2, band interpolation and Boltzmann transport (19 atoms, 15 bands, 486 irreducible k-points): 6 s on 4 vCPUs (Intel Xeon).", "Together these used 3.2 vCPU-hours."]}}